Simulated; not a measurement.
{"formula": "Na2LiBO3", "space_group": "C2", "property": "spin–orbit splittings at the band edges", "method": {"name": "r²SCAN with spin–orbit coupling", "program": "dft", "known_error": "In our tests on 11 semiconductors with no atom heavier than tellurium, r²SCAN's split-off energies were typically 5% under the measured ones (in Carrier and Wei, arXiv:cond-mat/0403409), while its gaps are usually too narrow, and its spin splittings have had only one test against measurement (Sakano et al., arXiv:1205.3005)."}, "notes": ["The bands, and so the gap, were made self-consistent with spin–orbit coupling, with no atom moved.", "Coordinates of k are in the reciprocal axes of the conventional cell.", "The remaining notes are on the crystal's structure and ground state.", "The gap in r²SCAN is typically 20 to 30% too narrow, by our tests."], "values": {"r²SCAN_gap_without_the_coupling_eV": 4.38, "r²SCAN_gap_with_the_coupling_eV": 4.38, "valence_top_at": "near k = (0.96, 0, 0.04)", "conduction_bottom_at": "Γ", "valence_spin_splitting_meV": 0, "valence_spin_splitting_coefficient_α_eV_Å": "under 0.05", "conduction_spin_splitting_meV": 0, "conduction_spin_splitting_coefficient_α_eV_Å": "under 0.05"}, "structure": {"cell": {"a": 8.465, "b": 5.625, "c": 6.341, "beta": 100.49}, "sites": [["Na", "2a", 0, 0, 0], ["Na", "2b", 0, 0.1948, 0.5], ["Na", "4c", 0.17, 0.7189, 0.6656], ["Li", "4c", 0.1405, 0.4003, 0.9487], ["B", "4c", 0.1604, 0.6569, 0.2383], ["O", "4c", 0.0471, 0.4798, 0.2411], ["O", "4c", 0.1488, 0.8768, 0.3287], ["O", "4c", 0.2152, 0.1046, 0.8713]], "relaxed_in": "r²SCAN", "starting_structure": "a calculated one from the Open Quantum Materials Database"}, "ground_state": {"method": "r²SCAN", "program": "dft", "energy_above_hull_meV_per_atom": 30, "magnetic_order": "none"}, "notes_on_the_results": {"notes": ["Without the coupling, neither edge is a threefold level that lies clear of the other bands, so no split-off energy is given.", "Spins at the valence edge: the band's two branches lie within 1 meV of each other. Near the zone-boundary point k = (1, 0, 0) they have no splitting that is linear in k, or one with a coefficient under 0.05 eV Å.", "Spins at the conduction edge: the band's two branches lie within 1 meV of each other. Near Γ they have no splitting that is linear in k, or one with a coefficient under 0.05 eV Å."]}, "run_times": {"this_property": ["r²SCAN+SOC single point with band energies (14 atoms, 64 k-points, with a search for the band edges over many further k-points): 43 s on 16 vCPUs (Intel Xeon)."]}}